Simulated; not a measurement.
{"formula": "Sr4CuAu3", "space_group": "Pmm2", "property": "Bader charges", "method": {"name": "r²SCAN, with Bader's analysis of the density", "program": "our DFT code", "known_error": "In our tests on over 100 crystals, our DFT code's and VASP's mean charges of an element differed by 0.01 e in the median, and by about 0.3 e at most, in perchlorates, where our DFT code's match a calculation with all the electrons."}, "notes": ["Sites are numbered by element in the order of the structure's list, and are given only where an element's atoms differ by 0.05 e or more.", "A Bader charge is not an oxidation state: in a salt it's usually smaller, and in an alloy it also counts how the atoms share the space.", "Our own script averages the atoms' charges, and gives any maximum of the density on a bond between two like atoms of a non-metal or metalloid to those atoms.", "Electrons between the atoms, as in an electride, count as an atom's unless the density has a maximum there.", "The values leave out spin–orbit coupling."], "structure": {"cell": {"a": 4.375, "b": 4.618, "c": 11.569}, "sites": [["Sr", "1a", 0, 0, 0], ["Sr", "1b", 0, 0.5, 0.2792], ["Sr", "1c", 0.5, 0, 0.4993], ["Sr", "1d", 0.5, 0.5, 0.7777], ["Cu", "1a", 0, 0, 0.6962], ["Au", "1b", 0, 0.5, 0.5767], ["Au", "1c", 0.5, 0, 0.2168], ["Au", "1d", 0.5, 0.5, 0.0604]], "relaxed_in": "r²SCAN", "starting_structure": "a calculated one from the Alexandria database"}, "values": {"mean_charges_e": {"Sr": 1.32, "Cu": -0.97, "Au": -1.44}, "charges_of_unlike_sites_e": {"Sr1": 1.33, "Sr2": 1.35, "Sr3": 1.33, "Sr4": 1.29, "Au1": -1.55, "Au2": -1.38, "Au3": -1.39}, "mean_basin_volumes_Å3": {"Sr": 21.8, "Cu": 31.5, "Au": 38.3}}, "ground_state": {"method": "r²SCAN", "program": "our DFT code", "energy_above_hull_meV_per_atom": 16, "magnetic_order": "none"}, "run_times": {"this_property": ["Our DFT code, r²SCAN single point with Bader charges (8 atoms, 384 k-points): 40 s on 4 vCPUs (AMD EPYC)."]}}